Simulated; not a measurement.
{"formula": "TaNb2Te6", "space_group": "C2/m", "property": "orbital make-up of the electronic states", "method": {"name": "r²SCAN+rVV10, with Löwdin's projections of the states", "program": "our DFT code", "known_error": "In our tests on 61 crystals, our DFT code and VASP agreed within 0.05 eV on a centre and 1 point on a share nine times in ten, but another choice of orbitals often changes a share by 10 to 60% of itself, and typically moves a centre by 0.1 eV, or by 0.3 for an early metal's d and 0.7 for a metal's p."}, "notes": ["Our DFT code projects the states on free atoms' orbitals, made orthogonal by Löwdin's method, and our own script averages over energy, so counts and shares are approximate.", "A shell's centre is the mean energy of the middle 80% of its filled states, over all its element's atoms, and its marks are the means around their 10% and 90% points. Its count includes its share of the bonds, so a formally empty shell has one too.", "Energies are from the Fermi level, and states are counted down to −17 eV. A shell may have gaps between its marks, so its centre is a mean and needn't be a level. Weight in a distant band can pull a mark far out, and the centre too.", "Densities of states are of both spins, and are converged to about 5%, except beside narrow peaks and in dips. Those at the Fermi level are averaged over about 0.1 eV, so beside a steep edge they take in its tail.", "The rest of the states lies in shells that aren't named, such as most elements' outer s, or in no orbital, as between the atoms. Most metals' empty p shells aren't projected on, so their neighbours' counts and shares take in part of that weight.", "These states are calculated without spin–orbit coupling, which would split Ta 5d and Te 5p.", "The remaining notes are on the crystal's structure and ground state.", "The crystal lies 10 meV per atom above another structure of this formula, one built by analogy with a form of MnNb₂Te₆, in space group Cm."], "structure": {"cell": {"a": 14.824, "b": 3.66, "c": 9.443, "beta": 110.77}, "sites": [["Ta", "2a", 0, 0, 0], ["Nb", "4i", 0.362, 0, 0.7111], ["Te", "4i", 0.0043, 0, 0.3063], ["Te", "4i", 0.2954, 0, 0.381], ["Te", "4i", 0.3527, 0, 0.9884]], "relaxed_in": "r²SCAN+rVV10", "starting_structure": "a calculated one, made by putting other elements into a structure from the Materials Project or the Crystallography Open Database and relaxing it with the learned potential PET-OMat"}, "values": {"filled_shells": {"Ta 5d": {"electrons_per_atom": 4.2, "centre_eV": -2.42, "lower_mark_eV": null, "upper_mark_eV": -0.5}, "Nb 4d": {"electrons_per_atom": 4.3, "centre_eV": -2.46, "lower_mark_eV": null, "upper_mark_eV": -0.5}, "Te 5s": {"electrons_per_atom": 1.8, "centre_eV": -11.41, "lower_mark_eV": -12.4, "upper_mark_eV": -7.5}, "Te 5p": {"electrons_per_atom": 4.1, "centre_eV": -3.09, "lower_mark_eV": -5.1, "upper_mark_eV": -1.1}}, "states_at_the_fermi_level_per_eV_per_atom": 0.35, "mean_states_per_eV_per_atom_in_ranges_from_the_fermi_level": {"−1.5 to 0 eV": 0.61, "−0.3 to 0 eV": 0.37, "0 to 0.3 eV": 0.36, "0 to 1.5 eV": 0.45}, "shares_at_the_fermi_level_percent": {"Te 5p": 37, "Nb 4d": 36, "Ta 5d": 22, "Te 5s": 2, "the rest": 2}, "states_at_the_fermi_level_per_eV_per_atom_of_its_element": {"Ta 5d": 0.7, "Nb 4d": 0.57, "Te 5s": 0.01, "Te 5p": 0.2}}, "ground_state": {"method": "r²SCAN+rVV10", "program": "our DFT code", "energy_above_hull_meV_per_atom": 10, "magnetic_order": "none"}, "notes_on_the_results": {"notes": ["Part of Ta 5d lies far down, among the s bands, which pull its lower mark down to −6.9 eV, so that isn't given as a value.", "Part of Nb 4d lies far down, among the s bands, which pull its lower mark down to −6.9 eV, so that isn't given as a value.", "Within 1.5 eV of the Fermi level the density of states, per eV and atom and averaged over about 0.1 eV, is highest (0.98) at the lower end of that range. Within 1.5 eV of the Fermi level it is lowest (0.32) at +0.40 eV."]}, "run_times": {"this_property": ["Our DFT code, r²SCAN+rVV10 single point with density of states (9 atoms, 400 k-points, 2,888-point k-mesh for the density of states): 74 s on 16 vCPUs (AMD EPYC)."]}}